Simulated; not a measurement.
{"formula": "Sr2CuO3", "space_group": "Immm", "property": "Bader charges", "method": {"name": "r²SCAN, with Bader's analysis of the density", "program": "our DFT code", "known_error": "In our tests on over 100 crystals, our DFT code's and VASP's mean charges of an element differed by 0.01 e in the median, and by about 0.3 e at most, in perchlorates, where our DFT code's match a calculation with all the electrons."}, "notes": ["Sites are numbered by element in the order of the structure's list, and are given only where an element's atoms differ by 0.05 e or more.", "A Bader charge is not an oxidation state: in a salt it's usually smaller, and in an alloy it also counts how the atoms share the space.", "Our own script averages the atoms' charges, and gives any maximum of the density on a bond between two like atoms of a non-metal or metalloid to those atoms.", "The remaining notes are on the crystal's structure and ground state.", "r²SCAN can choose the wrong magnetic order, or give one to a crystal that really has none."], "caution": "The crystal's structure or ground state is in some doubt; see the notes after the results.", "values": {"mean_charges_e": {"Sr": 1.56, "Cu": 0.93, "O": -1.35}, "charges_of_unlike_sites_e": {"O1": -1.29, "O2": -1.38}, "mean_basin_volumes_Å3": {"Sr": 16.2, "Cu": 12.1, "O": 14.1}}, "structure": {"cell": {"a": 3.51, "b": 3.915, "c": 12.639}, "sites": [["Sr", "4i", 0, 0, 0.3528], ["Cu", "2a", 0, 0, 0], ["O", "2d", 0.5, 0, 0.5], ["O", "4i", 0, 0, 0.1544]], "relaxed_in": "r²SCAN", "starting_structure": "a measured one from the Crystallography Open Database"}, "ground_state": {"method": "r²SCAN", "program": "our DFT code", "energy_above_hull_meV_per_atom": 0, "magnetic_order": "antiferromagnetic"}, "notes_on_the_results": {"notes": ["The remaining notes are on the crystal's structure and ground state.", "Without a U, the gap in r²SCAN of a compound with moments on an open d shell can be several times too narrow."]}, "run_times": {"this_property": ["Our DFT code, r²SCAN single point with Bader charges (12 atoms, 240 k-points, spin-polarised): 33 s on 16 vCPUs (AMD EPYC)."]}}